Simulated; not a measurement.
{"formula": "MnN", "space_group": "F-43m", "property": "magnetic ground state among collinear orders", "method": {"name": "r²SCAN", "program": "dft", "known_error": "On metals of V to Ni other than oxides and halides in our tests, it told rightly whether a magnet has a net moment or is an antiferromagnet in 82 of 96, made strong magnets' net moments 14% too large on average, and gave moments to 13 of 22 that have no magnetic order. Its competing phases and elements may have used one too. Put on one zero, their energies agreed within 0.13 meV per atom in nine of ten, but about one magnetic run in fifty ended in another state."}, "notes": ["The moments are spins alone, and a site's is that within a sphere whose radius is about 0.4 of its atom's shortest bond.", "r²SCAN can give a metal moments that are too large, or that the real one lacks, and can choose the wrong order."], "caution": "Some of these results are doubtful; see the notes after them.", "values": {"magnetic_order": "antiferromagnetic", "kind_of_order_is_decided_in_this_method": true, "net_moment_μB_per_formula_unit": 0.0, "site_moments_μB": {"Mn": [2.84, -2.84], "N": [0.12, -0.12]}, "list_of_orders": [{"order": "the ground state's order (spins opposed in half of the Mn–Mn pairs at 3.15 Å and all at 4.45 Å)", "energy_meV_per_magnetic_atom": -147}, {"order": "spins opposed in 2/3 of the Mn–Mn pairs at 3.15 Å and none at 4.45 Å", "energy_meV_per_magnetic_atom": -125}, {"order": "spins opposed in 2/3 of the Mn–Mn pairs at 3.15 Å and 1/3 at 4.45 Å", "energy_meV_per_magnetic_atom": -118}, {"order": "spins opposed in 7/12 of the Mn–Mn pairs at 3.15 Å and half at 4.45 Å", "energy_meV_per_magnetic_atom": -113}, {"order": "parallel spins", "energy_meV_per_magnetic_atom": 0}]}, "structure": {"cell": {"a": 4.443}, "sites": [["Mn", "4a", 0, 0, 0], ["N", "4c", 0.25, 0.25, 0.25]], "relaxed_in": "r²SCAN", "starting_structure": "a calculated one from the Materials Project"}, "ground_state": {"method": "r²SCAN", "program": "dft", "energy_above_hull_meV_per_atom": 149}, "notes_on_the_results": {"notes": ["By their coarse meshes of k-points, the list's energies can be several meV off.", "The crystal lies 149 meV per atom above another structure of this formula, one from the Materials Project in space group Fm-3m.", "Spins are opposed in half of the Mn–Mn pairs at 3.14 Å and in all at 4.44 Å. The spins form alternating (111) layers, 2.6 Å apart.", "This is the lowest state found from nine collinear starts. The list's distances and energies, per Mn, are from rougher runs with fewer k-points, on the structure relaxed from parallel spins. With the two compared states relaxed and with the full k-points, this state lies 151 meV per Mn below parallel spins. The list leaves out further states, from −100 up.", "In its magnetic order, a distortion shifts atoms by up to 0.01 Å, which is averaged out in the structure that is given. Before that averaging, Mn has 4 N (3 at 1.92 and 1 at 1.95 Å)."]}}